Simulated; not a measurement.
{"formula": "ZrNiSn", "space_group": "F-43m", "property": "Bader charges", "method": {"name": "r²SCAN, with Bader's analysis of the density", "program": "our DFT code", "known_error": "In our tests on over 100 crystals, our DFT code's and VASP's mean charges of an element differed by 0.01 e in the median, and by about 0.3 e at most, in perchlorates, where our DFT code's match a calculation with all the electrons."}, "notes": ["A Bader charge is not an oxidation state: in a salt it's usually smaller, and in an alloy it also counts how the atoms share the space.", "Our own script averages the atoms' charges, and gives any maximum of the density on a bond between two like atoms of a non-metal or metalloid to those atoms.", "The values leave out spin–orbit coupling.", "The remaining notes are on the crystal's structure and ground state.", "In an intermetallic compound, boride, carbide or silicide of a transition metal, the gap in r²SCAN can be too wide as well as too narrow."], "caution": "The crystal's structure or ground state is in some doubt; see the notes after the results.", "values": {"mean_charges_e": {"Zr": 1.56, "Ni": -1.14, "Sn": -0.42}, "mean_basin_volumes_Å3": {"Zr": 15.1, "Ni": 17.4, "Sn": 24.7}}, "structure": {"cell": {"a": 6.114}, "sites": [["Zr", "4a", 0, 0, 0], ["Ni", "4c", 0.25, 0.25, 0.25], ["Sn", "4b", 0.5, 0.5, 0.5]], "relaxed_in": "r²SCAN", "starting_structure": "a calculated one from the Materials Project"}, "ground_state": {"method": "r²SCAN", "program": "our DFT code", "energy_above_hull_meV_per_atom": 0, "magnetic_order": "none"}, "notes_on_the_results": {"notes": ["The remaining notes are on the crystal's structure and ground state.", "Learned potentials relaxed some other structures of this formula and put them higher, and DFT didn't calculate them, so one may still be lower."]}, "run_times": {"this_property": ["Our DFT code, r²SCAN single point with Bader charges (3 atoms, 9×9×9 k-mesh): 7 s on 4 vCPUs (AMD EPYC)."]}}